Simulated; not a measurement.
{"formula": "Fe2NiPt3", "space_group": "P4/mmm", "property": "optical response and colour of a metal", "method": {"name": "r²SCAN", "program": "dft", "known_error": "In our tests on 21 metals, its reflectance near 633 nm missed the measured one by 4 percentage points in the median, but by 19 to 28 in copper, TiN and AuAl₂, and in an earlier test by 38 in VN."}, "notes": ["The spectrum is that of independent particles, without local fields or spin–orbit coupling. The free electrons' damping isn't calculated, but taken as 0.1 eV. The transitions between bands are smeared by 0.1 eV, and their lifetimes, which would smooth peaks and dips, are left out.", "A reflectance is a flat surface's at normal incidence, and the colour is that of its mirror reflection in daylight. They and ε are means over polarisations. The film is free-standing and has that mean ε, and the sunlight is AM1.5G. The sphere is far smaller than the wavelength, and a value for a range is a mean over photon energy. The dip is the lowest clear local minimum from 390 to 750 nm, and its place is only rough.", "These are the figures of the magnetic order that is given, and can change much with that order. The plasma energy and colour can be far off if the moments are false.", "The lowest plasmon is taken as the first energy at which ε₁ rises through zero with an ε₂ under 2, or under 5 if that zero is sharp. The strongest peak of energy loss can lie far higher. Over 8 eV ε₁ often grazes zero, so the plasmon can be many eV wide, and another zero could have counted. Its energy hasn't been tested against measurement.", "The remaining notes are on the crystal's structure and ground state.", "r²SCAN puts the magnetic metals Cr, Fe and Co too low in energy beside many of their compounds, so one that has been made can seem unstable, most of all where that element is among its competing phases.", "r²SCAN can give a metal moments that are too large, or that the real one lacks, and can choose the wrong order."], "caution": "The crystal's structure or ground state is in some doubt; see the notes after the results.", "structure": {"cell": {"a": 2.718, "c": 11.081}, "sites": [["Fe", "2g", 0, 0, 0.331], ["Ni", "1a", 0, 0, 0], ["Pt", "1d", 0.5, 0.5, 0.5], ["Pt", "2h", 0.5, 0.5, 0.1631]], "relaxed_in": "r²SCAN", "starting_structure": "a calculated one from the Alexandria database"}, "values": {"unscreened_plasma_energy_of_free_electrons_eV": 6.55, "least_unscreened_plasma_energy_over_polarisations_eV": 5.55, "polarisation_of_plasmon_and_onset": "across c", "lowest_plasmon_eV": 21.74, "interband_onset_eV": null, "reflectance_percent": {"450 nm": 65, "550 nm": 62, "633 nm": 62, "650 nm": 62}, "permittivity_at_633_nm": {"ε1": -4.5, "ε2": 29}, "dip_in_reflectance": {"wavelength_nm": 740, "reflectance_percent": 59}, "interband_ε2": {"0.5 eV": 49, "0.75 eV": 32, "1 eV": 26, "1.25 eV": 24, "1.5 eV": 25, "2 eV": 27, "3 eV": 14, "5 eV": 6.2}, "plasmonic_quality_−ε1/ε2_at_633_nm": 0.16, "colour_CIELAB": {"L*": 83, "a*": 0, "b*": -2, "C*": 2}, "sunlight_absorbed_by_an_opaque_piece_percent": 34, "daylight_through_a_10_nm_film_percent": 15, "width_of_hyperbolic_range_eV": 0.0, "absorption_of_a_small_sphere_in_water_um2_per_um3": {"400 to 700 nm": 12, "700 to 1350 nm": 4.8}, "mean_interband_ε2_from_800_to_2500_nm": 29}, "ground_state": {"method": "r²SCAN", "program": "dft", "energy_above_hull_meV_per_atom": 51, "magnetic_order": "ferromagnetic"}, "notes_on_the_results": {"notes": ["The free electrons' plasma energy is 6.55 eV (7.0 across c and 5.5 along c). The plasmon is given for light polarised across c, where the crystal conducts best. That polarisation's ε₁ first rises through zero at 1.68 eV, but with an ε₂ of 28 that is too damped to count as a plasmon. The lowest zero that is sharp, or has little loss, is the plasmon at 21.74 eV.", "For light polarised across c, the ε₂ of the transitions between bands is already over 1 at 0.3 eV, the lowest energy that is looked at, so no onset is given. A clear window, in which it stays under 1 just above the plasmon, is looked for only where the plasmon lies under 5 eV.", "The absorption of a small sphere of it in water has no strong, clear peak between 0.5 and 5 eV, but rises to 85 μm² per μm³ by 5 eV. The sphere's plasmon needs ε₁ near −3.5 and a small ε₂.", "From 7.15 eV to 7.78 eV, ε₁ is negative for one polarisation and positive for another, and that is the widest of several such stretches. But to count as hyperbolic it has to be larger in size than ε₂ in both, and no such range is 0.05 eV wide. Within that stretch it comes nearest at 7.50 eV, where ε is −0.36 + 3.6i across c and 0.39 + 3.9i along c.", "The remaining notes are on the crystal's structure and ground state.", "Another structure of this formula, one from Alexandria in space group Cmmm, lies 43 meV per atom below the crystal."]}, "run_times": {"this_property": ["r²SCAN single point with independent-particle optics (6 atoms, 1,296 k-points, 324-point k-mesh for the optics, 116 bands, k·p interpolation between the k-points, spin-polarised): 4.4 min on 4 vCPUs (Intel Xeon)."]}}